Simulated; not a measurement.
{"material": "amorphous Al₀.₅Si₀.₅O₀.₇N₀.₇ on Si", "family": "amorphous insulators on silicon, germanium and other cubic channels", "design": {"channel": "Si", "host": "Al", "guest": "Si", "share": 0.5, "nitrogen": 0.5}, "what": "one cell of amorphous Al₀.₅Si₀.₅O₀.₇N₀.₇", "formula": "Al26N36O37Si26", "method": "Quenched from the melt with the learned potential PET-MAD, which also gave the vibrations, and relaxed with its cell in r²SCAN (our DFT code). The gap with vibrations is from one snapshot, so its difference from the gap at rest is noisy. A gap is at Γ. It passes over one filled level for every 20 anions, and up to as many empty ones that are spread over fewer than ten atoms. The optical permittivity is from r²SCAN in VASP.", "check_against_measurements": {"summary": "This method failed its check, against internal photoemission from one group on 12 channels and photoemission from seven groups on silicon. Between channels, a change in the insulator's conduction edge over the channel's valence edge was 0.68 eV off (root mean square), where 0.5 was allowed and predicting no change gives 0.70. A change of insulator was 0.69 eV off for electrons, against 0.64, and 0.87 for holes, against 0.92. Without silica, both were about twice as far off as predicting no change. Against internal photoemission, the conduction edges of insulators other than silica lay 0.5 eV too low on silicon, on average, and 0.5 eV too high on germanium. Barriers for holes were 0.7 eV too high on average, and Al₂O₃'s and HfO₂'s on silicon 0.9 to 2.3 eV too high. Nine of the alloy channels weren't compared, SiGe among them. The channel's gap, which the barrier for electrons subtracts, is unchecked, as are the density, the permittivity and the bonds.", "properties": {}}, "caveats": ["By our own rule, a cell is partly crystallised if its cations' strongest Bragg peak is over half a perfect crystal's. Glassy ones have 0.15 to 0.4 of it, and some lie between.", "The hybrid's gaps of these glasses can miss those of real films by about 2 eV either way. Silica's is 9.9 eV against a measured 8.9 (Afanas'ev and Stesmans, 2000)."], "quench_ps": 14.1, "partly_crystallised": false, "density_g_cm3": 2.507, "optical_permittivity_zz": 2.935, "gap_ev": {"r2scan": 3.648, "hse06": 4.57, "dielectric_dependent_pbe0": 6.102, "dielectric_dependent_pbe0_with_vibrations": 5.907}, "cations": {"Al": {"anions_around": 4.038, "median_bond_angstrom": 1.855}, "Si": {"anions_around": 3.962, "median_bond_angstrom": 1.699}}, "largest_force_left_ev_angstrom": 0.028, "structure_from_learned_potential": {"lattice_angstrom": [[11.864, 0.0, 0.0], [0.0, 11.864, 0.0], [0.0, 0.0, 11.864]], "sites_fractional": [["Si", 0.6185, 0.5045, 0.8189], ["O", 0.4115, 0.4987, 0.5468], ["Si", 0.1334, 0.8457, 0.9621], ["O", 0.9572, 0.5201, 0.9596], ["Si", 0.1915, 0.5217, 0.2617], ["N", 0.8993, 0.3413, 0.3742], ["N", 0.9203, 0.3402, 0.8275], ["Al", 0.8103, 0.4119, 0.7488], ["Al", 0.7458, 0.2276, 0.099], ["O", 0.9081, 0.7714, 0.521], ["N", 0.8347, 0.1233, 0.7699], ["O", 0.5583, 0.9556, 0.2961], ["Si", 0.0049, 0.3592, 0.2662], ["Al", 0.8607, 0.4655, 0.059], ["N", 0.4887, 0.2542, 0.8962], ["Al", 0.1853, 0.3284, 0.0895], ["O", 0.1805, 0.8421, 0.0898], ["Si", 0.8282, 0.4631, 0.3027], ["O", 0.7078, 0.5867, 0.5223], ["Al", 0.8469, 0.6471, 0.4662], ["N", 0.7918, 0.3574, 0.6088], ["O", 0.3279, 0.6359, 0.6975], ["N", 0.6346, 0.7273, 0.2147], ["Al", 0.083, 0.6493, 0.7965], ["N", 0.6629, 0.3672, 0.8046], ["O", 0.1091, 0.4313, 0.3355], ["Al", 0.8473, 0.1784, 0.351], ["O", 0.1304, 0.365, 0.9502], ["N", 0.5103, 0.1366, 0.1522], ["O", 0.3411, 0.0202, 0.4554], ["N", 0.6872, 0.4318, 0.3125], ["Al", 0.6408, 0.3225, 0.6285], ["Si", 0.8652, 0.2229, 0.8924], ["O", 0.3608, 0.1886, 0.3125], ["O", 0.5417, 0.5888, 0.3892], ["N", 0.9244, 0.45, 0.1961], ["Al", 0.2114, 0.9649, 0.1634], ["Si", 0.3829, 0.4702, 0.2045], ["O", 0.5485, 0.9302, 0.0655], ["N", 0.8681, 0.1684, 0.512], ["Al", 0.2271, 0.3724, 0.8189], ["O", 0.39, 0.065, 0.9592], ["Si", 0.523, 0.6539, 0.2696], ["Si", 0.8174, 0.11, 0.6309], ["N", 0.2766, 0.2201, 0.8463], ["O", 0.1444, 0.7278, 0.8999], ["Si", 0.4075, 0.227, 0.1908], ["N", 0.3597, 0.4035, 0.7455], ["Si", 0.5824, 0.0913, 0.573], ["O", 0.7629, 0.9476, 0.986], ["Al", 0.0734, 0.4946, 0.6162], ["O", 0.3392, 0.0653, 0.7091], ["Al", 0.0426, 0.0326, 0.9691], ["Al", 0.4864, 0.9798, 0.423], ["O", 0.4599, 0.3542, 0.2173], ["N", 0.5457, 0.5579, 0.706], ["O", 0.8505, 0.3159, 0.033], ["O", 0.3582, 0.9672, 0.1566], ["N", 0.5113, 0.9532, 0.5778], ["N", 0.7491, 0.5651, 0.7664], ["N", 0.085, 0.265, 0.1951], ["Si", 0.4513, 0.0273, 0.0797], ["Al", 0.6369, 0.8609, 0.9483], ["O", 0.7791, 0.7584, 0.9072], ["O", 0.2022, 0.4718, 0.5251], ["N", 0.4986, 0.5509, 0.1649], ["Al", 0.6193, 0.4395, 0.1711], ["Si", 0.767, 0.6667, 0.198], ["N", 0.9386, 0.7076, 0.7519], ["N", 0.3141, 0.2411, 0.0828], ["N", 0.1638, 0.9713, 0.8946], ["Si", 0.4059, 0.5221, 0.682], ["Si", 0.8009, 0.7053, 0.784], ["O", 0.0966, 0.0542, 0.1065], ["Al", 0.5918, 0.6183, 0.0437], ["Al", 0.5306, 0.8469, 0.1963], ["Al", 0.2923, 0.704, 0.3257], ["N", 0.7216, 0.1804, 0.9443], ["O", 0.5682, 0.1109, 0.4303], ["O", 0.9564, 0.1061, 0.2885], ["N", 0.5409, 0.204, 0.6488], ["Si", 0.3112, 0.5432, 0.4719], ["N", 0.1027, 0.487, 0.7773], ["N", 0.1793, 0.049, 0.2929], ["Al", 0.2674, 0.0617, 0.835], ["Si", 0.2547, 0.7197, 0.612], ["O", 0.9529, 0.1405, 0.9549], ["Al", 0.6071, 0.103, 0.2748], ["Si", 0.6622, 0.6232, 0.6524], ["O", 0.5878, 0.3969, 0.5142], ["N", 0.0299, 0.3526, 0.5688], ["O", 0.8467, 0.7574, 0.135], ["Si", 0.9013, 0.3114, 0.5284], ["N", 0.8262, 0.6099, 0.3228], ["N", 0.6997, 0.7577, 0.6841], ["N", 0.7085, 0.0255, 0.6036], ["O", 0.9923, 0.8853, 0.9797], ["N", 0.3241, 0.5211, 0.3304], ["O", 0.2069, 0.2118, 0.4585], ["O", 0.5637, 0.5184, 0.9386], ["N", 0.7304, 0.5517, 0.1049], ["Al", 0.4222, 0.2522, 0.7492], ["Al", 0.8582, 0.8332, 0.0121], ["Al", 0.1448, 0.3411, 0.4732], ["N", 0.7367, 0.1717, 0.2426], ["Si", 0.6212, 0.2872, 0.9237], ["N", 0.4222, 0.7565, 0.2678], ["O", 0.5644, 0.7408, 0.9752], ["O", 0.1635, 0.6537, 0.2662], ["O", 0.2783, 0.8502, 0.6339], ["N", 0.1196, 0.6789, 0.6421], ["N", 0.2497, 0.4597, 0.1455], ["O", 0.9497, 0.5747, 0.5591], ["Al", 0.6385, 0.9023, 0.6706], ["Al", 0.357, 0.9669, 0.6066], ["N", 0.2869, 0.6833, 0.4773], ["Si", 0.0199, 0.4263, 0.8825], ["Al", 0.7371, 0.0446, 0.8688], ["Si", 0.9814, 0.7058, 0.6155], ["Si", 0.0735, 0.1239, 0.2269], ["Si", 0.3698, 0.2098, 0.9558], ["Si", 0.6286, 0.4909, 0.4305], ["Si", 0.2654, 0.1168, 0.3808], ["O", 0.634, 0.3337, 0.0621], ["O", 0.6315, 0.9444, 0.8188]]}, "structure_after_r2scan": {"lattice_angstrom": [[11.969, 0.132, 0.105], [0.132, 11.948, 0.253], [0.105, 0.253, 11.715]], "sites_fractional": [["Si", 0.6159, 0.5072, 0.8187], ["O", 0.41, 0.5012, 0.5497], ["Si", 0.1334, 0.8451, 0.9641], ["O", 0.9569, 0.5168, 0.9532], ["Si", 0.1948, 0.5168, 0.2594], ["N", 0.9012, 0.341, 0.3708], ["N", 0.9154, 0.3388, 0.8303], ["Al", 0.8079, 0.4149, 0.7467], ["Al", 0.753, 0.2302, 0.1021], ["O", 0.9052, 0.7705, 0.5163], ["N", 0.8354, 0.1143, 0.7645], ["O", 0.557, 0.9511, 0.3025], ["Si", 0.0086, 0.3636, 0.2648], ["Al", 0.8663, 0.4725, 0.0662], ["N", 0.4955, 0.2504, 0.8997], ["Al", 0.1898, 0.329, 0.0903], ["O", 0.1821, 0.843, 0.0929], ["Si", 0.8332, 0.4679, 0.3023], ["O", 0.708, 0.5933, 0.5236], ["Al", 0.8465, 0.6489, 0.4649], ["N", 0.7938, 0.3539, 0.6094], ["O", 0.3234, 0.638, 0.6966], ["N", 0.628, 0.7261, 0.2088], ["Al", 0.0781, 0.6485, 0.7988], ["N", 0.6598, 0.3704, 0.8012], ["O", 0.1146, 0.425, 0.3367], ["Al", 0.8472, 0.1792, 0.3481], ["O", 0.1302, 0.3595, 0.9501], ["N", 0.5097, 0.1313, 0.1512], ["O", 0.3403, 0.0164, 0.4555], ["N", 0.6932, 0.4337, 0.3137], ["Al", 0.6437, 0.3233, 0.6323], ["Si", 0.87, 0.209, 0.8693], ["O", 0.3574, 0.1859, 0.3121], ["O", 0.5421, 0.59, 0.3896], ["N", 0.9398, 0.4713, 0.2011], ["Al", 0.2121, 0.9647, 0.1638], ["Si", 0.3866, 0.4654, 0.2034], ["O", 0.5466, 0.9263, 0.067], ["N", 0.8711, 0.1676, 0.5095], ["Al", 0.23, 0.3753, 0.8187], ["O", 0.3901, 0.0642, 0.9591], ["Si", 0.5185, 0.6501, 0.2652], ["Si", 0.814, 0.1062, 0.6249], ["N", 0.2848, 0.2227, 0.8412], ["O", 0.1358, 0.7286, 0.9016], ["Si", 0.4086, 0.2243, 0.1892], ["N", 0.3662, 0.4122, 0.7558], ["Si", 0.5766, 0.0951, 0.5736], ["O", 0.7597, 0.9481, 0.9887], ["Al", 0.0707, 0.4882, 0.6148], ["O", 0.3307, 0.0567, 0.7073], ["Al", 0.0448, 0.0321, 0.9713], ["Al", 0.4854, 0.9824, 0.4285], ["O", 0.4603, 0.3477, 0.2153], ["N", 0.5435, 0.5686, 0.7066], ["O", 0.8515, 0.3283, 0.0695], ["O", 0.3583, 0.9644, 0.1605], ["N", 0.5091, 0.9568, 0.5845], ["N", 0.7466, 0.5672, 0.7673], ["N", 0.0869, 0.2673, 0.1957], ["Si", 0.451, 0.0253, 0.0814], ["Al", 0.6372, 0.8615, 0.9506], ["O", 0.7819, 0.7633, 0.9067], ["O", 0.2029, 0.4633, 0.5284], ["N", 0.5013, 0.5465, 0.1652], ["Al", 0.6282, 0.4395, 0.1692], ["Si", 0.7615, 0.6681, 0.1966], ["N", 0.9344, 0.7038, 0.7505], ["N", 0.3159, 0.239, 0.0813], ["N", 0.1651, 0.972, 0.8962], ["Si", 0.407, 0.5294, 0.684], ["Si", 0.7982, 0.7061, 0.7848], ["O", 0.0988, 0.058, 0.1062], ["Al", 0.5926, 0.6207, 0.0407], ["Al", 0.5243, 0.8471, 0.2034], ["Al", 0.2863, 0.7007, 0.3184], ["N", 0.7339, 0.1873, 0.9427], ["O", 0.5605, 0.113, 0.4291], ["O", 0.9571, 0.1074, 0.2866], ["N", 0.5422, 0.2075, 0.6504], ["Si", 0.3085, 0.5383, 0.4721], ["N", 0.1013, 0.483, 0.7749], ["N", 0.1794, 0.048, 0.2936], ["Al", 0.2688, 0.0637, 0.837], ["Si", 0.2486, 0.7177, 0.6057], ["O", 0.9575, 0.1419, 0.9483], ["Al", 0.6071, 0.0982, 0.2746], ["Si", 0.6607, 0.6314, 0.6527], ["O", 0.5909, 0.4058, 0.5216], ["N", 0.0283, 0.3489, 0.5691], ["O", 0.8428, 0.7586, 0.1354], ["Si", 0.9029, 0.3085, 0.5272], ["N", 0.8199, 0.6117, 0.3239], ["N", 0.6983, 0.7625, 0.685], ["N", 0.7041, 0.0296, 0.6008], ["O", 0.9927, 0.8882, 0.9839], ["N", 0.3247, 0.5143, 0.3298], ["O", 0.2026, 0.2052, 0.4597], ["O", 0.5657, 0.5184, 0.9419], ["N", 0.7323, 0.556, 0.1043], ["Al", 0.4301, 0.2646, 0.7525], ["Al", 0.8587, 0.8359, 0.0105], ["Al", 0.1461, 0.3364, 0.475], ["N", 0.7351, 0.1664, 0.2456], ["Si", 0.6243, 0.2885, 0.9261], ["N", 0.4169, 0.751, 0.2622], ["O", 0.5666, 0.7406, 0.9624], ["O", 0.1631, 0.6474, 0.2601], ["O", 0.275, 0.8456, 0.6216], ["N", 0.1158, 0.6804, 0.6409], ["N", 0.2551, 0.4565, 0.1434], ["O", 0.9501, 0.5738, 0.5588], ["Al", 0.6359, 0.9065, 0.674], ["Al", 0.3526, 0.9619, 0.6086], ["N", 0.2784, 0.6769, 0.4715], ["Si", 0.0181, 0.4197, 0.8817], ["Al", 0.7329, 0.0476, 0.8726], ["Si", 0.9793, 0.7035, 0.6126], ["Si", 0.0749, 0.126, 0.2267], ["Si", 0.3735, 0.2081, 0.9544], ["Si", 0.6334, 0.4955, 0.4305], ["Si", 0.2627, 0.1132, 0.381], ["O", 0.635, 0.3326, 0.0621], ["O", 0.6318, 0.9516, 0.8212]]}, "run_times": ["r²SCAN and HSE06 on the channel's crystal in our DFT code (8 atoms): 26 s on 16 vCPUs (Intel Xeon).", "melt, quench and vibrations of the glass with PET-MAD, 6 runs (125 atoms): 3,149 to 3,242 s each on 4 vCPUs (AMD EPYC).", "r²SCAN relaxation of the glass in our DFT code, 6 runs (125 atoms): 119 to 479 s each on 16 vCPUs (AMD EPYC).", "levels of the glass in our DFT code, once with HSE06 and twice with dielectric-dependent PBE0, 6 runs (125 atoms): 176 to 347 s each on 16 vCPUs (AMD EPYC, Intel Xeon).", "melt and quench of the insulator on the channel with PET-MAD, 10 runs (245 atoms): 767 to 2,510 s each on 16 vCPUs (AMD EPYC, Intel Xeon).", "r²SCAN relaxation of the stack in our DFT code, 10 runs (245 atoms): 85 to 285 s each on 16 vCPUs (AMD EPYC, Intel Xeon)."]}